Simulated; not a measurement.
{"formula": "Sc2W3O12", "space_group": "Pbcn", "property": "point defect", "of": {"defect": "Nb on W's site", "site": ["W", "8d", 0.1444, 0.3959, 0.3809]}, "method": {"name": "HSE06 supercell at one k-point, with the atoms held where r²SCAN left them after a search in PBEsol, and corrected for its size", "program": "VASP 6.6.1, with our DFT code for the band gap and the permittivities, and pydefect 0.10.1 for the correction", "known_error": "Only two deep acceptors' levels were checked, which were 0.06 and 0.13 eV deeper than measured."}, "notes": ["The remaining notes are on the crystal's structure and ground state.", "In a wide-gap oxide of Ti, V, Nb, Ta, Mo or W, the gap in r²SCAN is typically 0 to 15% below the measured edge of absorption, by our tests."], "caution": "Some of these results are doubtful; see the notes after them.", "values": {"stable_charges": null, "transition_levels": null}, "structure": {"cell": {"a": 13.365, "b": 9.621, "c": 9.718}, "sites": [["Sc", "8d", 0.119, 0.2493, 0.0342], ["W", "4c", 0, 0.9755, 0.25], ["W", "8d", 0.1444, 0.3959, 0.3809], ["O", "8d", 0.0275, 0.3216, 0.4247], ["O", "8d", 0.0604, 0.1301, 0.8742], ["O", "8d", 0.0904, 0.0828, 0.1689], ["O", "8d", 0.1397, 0.4219, 0.9081], ["O", "8d", 0.1692, 0.3634, 0.2044], ["O", "8d", 0.2392, 0.3212, 0.4853]], "relaxed_in": "r²SCAN", "starting_structure": "a measured one from the Crystallography Open Database"}, "ground_state": {"method": "r²SCAN", "program": "our DFT code", "energy_above_hull_meV_per_atom": 0, "magnetic_order": "none"}, "notes_on_the_results": {"notes": ["Charges from +3 to −1 were calculated, in a supercell of 68 atoms whose images lie 9.6 Å apart. There, at one mean-value k-point, away from Γ, VASP relaxed 22 defect structures with PBEsol, and then, with r²SCAN, the best at each charge that the defect held. A relaxation stops, often at its first step in the second functional, once it is predicted to gain under 4 meV more in the first or 8 meV in the second, and that gain is counted. One that runs out of steps may have up to 50 meV left. The size correction (after Kumagai and Oba) uses a static permittivity of 7.2 to 7.7 by axis. Of two sites it is on the one that is lowest at a charge of −1, by 0.04 eV in PBEsol. Its other charges were started only there, and on another site its levels may differ.", "VASP then ran HSE06 on five of the defect's structures and on the perfect cell, with the atoms held. Those are the states that were stable in r²SCAN or might become so, with any other spin that lay lowest in PBEsol but that neither of the two could hold, and the hybrid hasn't tested any other charge. The valence-band top is the perfect cell's highest level, moved by r²SCAN's step from its k-point to the true top, and the gap of 5.7 eV is HSE06's by our DFT code. These values leave out spin–orbit coupling, which hardly changes the ground state's gap.", "Its levels in HSE06 aren't settled, since not every run finished soundly.", "Counting from the valence-band top, the study from r²SCAN's energies, in the same gap, has (+2/−1) at 1.44 eV.", "These further numbers aren't settled. By HSE06's own states, at +2, +1, 0 and −1, (+2/−1) lies 1.53 eV above the valence-band top."]}, "run_times": {"this_property": ["Our DFT code, r²SCAN single point (68 atoms, 8 k-points): 11 s on 16 vCPUs (AMD EPYC).", "Our DFT code, HSE06 single point with band energies (68 atoms, 4 k-points, bands at 3 k-points): 7.9 min on 32 vCPUs (Intel Xeon).", "Our DFT code, r²SCAN single point with band energies (68 atoms, 3×3×3 k-mesh, bands at 4 k-points): 22 s on 16 vCPUs (AMD EPYC).", "Our DFT code, r²SCAN DFPT Γ-point phonons, permittivity and Born charges with their ground state (68 atoms, 8 k-points, further k-points of its own for the field's response): 5.4 min on 16 vCPUs (AMD EPYC).", "pydefect, finite-size charge corrections, 26 runs: 2 to 4 s each on 4 vCPUs, summing to 59 s.", "Its runs, timed or not, include those on the perfect crystal, and the semilocal search for the defect's structures."]}}